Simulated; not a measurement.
{"material": "amorphous Y₃₈Al₃₄Hf₂₈ oxynitride with 44% N", "nominal_atomic_percent": {"Al": 14.5, "Hf": 11.94, "N": 25.23, "O": 32.11, "Y": 16.21}, "how_its_cells_were_made": "The learned potential PET-MAD-S 1.6 cooled 6 melts of about 102 atoms (starting temperature 4300 to 4500 K) at 95 to 99 K/ps, with its pressure corrected to DFT's, to 45% of their starting temperature, and then to 300 K in a few ps. VASP, in r²SCAN+rVV10 without spin, then relaxed each glass's atoms and volume at 0 K. Springs kept the hot anions from pairing. So fast a quench leaves more disorder than a real glass has, and the composition may really crystallise or unmix.", "cell": "Number 6 of 6. One cell's values scatter about the glass's.", "atoms_in_the_cell": {"Al": 15, "Hf": 12, "N": 26, "O": 33, "Y": 17}, "structure": {"method": "A learned potential's quench, last relaxed in r²SCAN+rVV10 by our DFT code.", "cubic_cell_side_angstrom": 11.167, "positions_angstrom": {"Al": [[7.04, 10.66, 1.74], [3.82, 5.1, 5.2], [9.95, 2.93, 8.17], [5.05, 0.33, 4.4], [1.59, 2.57, 4.94], [0.71, 1.94, 1.92], [0.77, 5.22, 9.62], [10.21, 6.69, 0.87], [3.19, 10.92, 8.72], [6.25, 6.37, 5.14], [3.3, 5.49, 0.13], [6.57, 6.52, 0.04], [1.01, 0.31, 7.27], [8.12, 1.97, 10.5], [6.33, 2.7, 1.21]], "Hf": [[5.03, 5.58, 2.49], [9.27, 10.02, 7.84], [10.37, 9.79, 2.15], [9.17, 1.55, 2.37], [3.46, 2.94, 2.56], [6.54, 0.49, 7.36], [6.42, 8.4, 8.07], [8.03, 9.97, 4.55], [8.04, 7.04, 2.85], [6.16, 3.76, 9.64], [4.51, 8.52, 0.03], [9.02, 4.63, 10.53]], "N": [[9.49, 11.13, 3.63], [7.57, 5.5, 4.07], [6.08, 7.19, 1.75], [5.14, 5.36, 10.78], [3.1, 5.29, 1.94], [7.53, 3.63, 0.2], [6.28, 8.0, 10.11], [8.63, 2.61, 3.96], [8.22, 11.04, 6.29], [3.09, 3.53, 4.52], [2.24, 2.16, 1.01], [5.63, 1.48, 5.73], [2.82, 7.31, 10.95], [9.75, 2.59, 10.01], [6.95, 1.86, 9.08], [10.91, 0.43, 1.31], [5.5, 3.55, 2.58], [8.8, 8.08, 7.89], [6.5, 10.69, 3.49], [3.83, 10.07, 4.56], [7.49, 1.13, 0.99], [2.36, 4.55, 10.01], [4.54, 6.59, 4.31], [7.47, 10.3, 8.98], [8.45, 6.54, 0.33], [11.1, 8.26, 0.64]], "O": [[5.09, 2.33, 11.12], [4.39, 7.74, 7.94], [4.53, 3.68, 8.52], [6.95, 8.07, 4.42], [10.53, 10.04, 9.51], [8.91, 3.3, 6.79], [3.39, 8.97, 1.86], [10.21, 6.27, 5.61], [4.16, 1.12, 3.06], [10.91, 5.43, 11.02], [10.04, 6.22, 2.55], [5.42, 4.59, 5.81], [10.77, 4.55, 8.39], [5.63, 10.08, 0.9], [0.85, 9.16, 3.25], [3.74, 10.02, 10.1], [4.46, 0.9, 8.45], [1.27, 1.5, 3.58], [5.54, 9.89, 7.02], [1.13, 6.67, 8.62], [10.56, 3.08, 2.17], [1.98, 1.49, 6.32], [2.94, 5.03, 6.73], [6.67, 6.76, 6.8], [11.0, 10.3, 6.45], [9.34, 8.51, 3.68], [7.77, 4.95, 9.01], [1.83, 0.86, 9.11], [2.18, 10.01, 7.64], [8.4, 9.56, 1.35], [1.66, 7.42, 5.7], [10.74, 1.37, 7.72], [0.22, 3.58, 5.32]], "Y": [[3.41, 8.69, 6.25], [9.86, 4.49, 3.92], [5.75, 0.27, 10.3], [0.83, 5.51, 6.58], [3.74, 5.81, 8.6], [8.62, 5.89, 7.12], [3.09, 2.52, 10.17], [5.14, 8.76, 3.27], [2.5, 10.78, 2.98], [4.0, 2.63, 6.68], [8.53, 8.73, 10.48], [1.87, 7.43, 1.91], [1.19, 8.45, 9.81], [6.66, 3.26, 4.58], [11.03, 8.41, 5.18], [11.13, 0.84, 10.27], [9.7, 1.46, 5.56]]}}, "density": {"method": "The volume that VASP's r²SCAN+rVV10 gave after the learned potential's quench.", "known_error": "It was 4% from the measured density (root mean square) in 45 oxide glasses and dense films.", "g_per_cm3": 5.9}, "thermal_conductivity": {"method": "Calculated by the harmonic theory of Allen and Feldman, in r²SCAN+rVV10 without spin, by our plane-wave PAW DFT code. That relaxed the cell's atoms again at its volume, to 0.003 eV/Å, and found its force constants by perturbation theory, at 500 eV and Γ. They were interpolated to 4×4×4 wavevectors, with the long-ranged forces of the Born charges. A mode's diffusivity sums its couplings to the others by the heat flux, and we gave that sum's delta function a Gaussian's standard deviation of 1.2 meV, which is four spacings of the lower half of the modes. The modes have Bose–Einstein statistics, and the structure is frozen at every temperature. Anharmonicity, the long free paths of sound waves, any electrons' heat and a film's interfaces are left out.", "known_error": "It usually reads low, and it failed its check on films. For about 55 bulk oxide glasses at room temperature, it gave a median 0.8 of the measured value, and 0.65 to 1.1 for eight in ten. About a quarter of those were measured as diffusivities, which we multiplied by our own heat capacities. For 19 oxide and nitride films the median was 0.8 too, but that range was 0.5 to 1.6, and it predicted the changes between one laboratory's films no better than assuming none. In–Zn and In–Ga–Zn oxides read 0.45 to 0.75, and no oxide of Hf or Zr could be checked. Other temperatures are nearly unchecked, and the cold values can be much lower still, as Si₃N₄'s was at 100 K.", "at_300_k_w_per_m_k": 0.755, "along_x_y_and_z_at_300_k_w_per_m_k": [0.786, 0.764, 0.716], "by_temperature_w_per_m_k": {"100 K": 0.379, "150 K": 0.518, "200 K": 0.623, "250 K": 0.7, "300 K": 0.755, "400 K": 0.826, "500 K": 0.865, "600 K": 0.889}}, "dielectric_response": {"method": "Perturbation theory in r²SCAN+rVV10 by our DFT code, on a shifted 2×2×2 mesh, with the ions' part from the harmonic modes at Γ. One soft mode can dominate that part in a cell.", "known_error": "These weren't themselves checked against measurements. In 356 oxide cells both constants were a median 2% above those of a method in VASP, whose static constant erred by about 25% against measured oxides. That one was 1.6 to 1.8 times too high for five of nine films with much La or Zr, and only 0.4 to 0.6 of the four highest measured constants, those of Nb₂O₅, SrTa₂O₆, LaLuO₃ and a bismuth borate.", "electronic_dielectric_constant": 4.67, "static_dielectric_constant": 18.1, "mean_born_charges_e": {"Al": 2.6, "Hf": 4.29, "N": -2.89, "O": -2.4, "Y": 3.75}}, "run_times": ["r²SCAN+rVV10 relaxation, perturbation theory with a field and Allen–Feldman sums in our DFT code (103 atoms): 543 s on 16 vCPUs (AMD EPYC)."]}